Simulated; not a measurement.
{"formula": "FeCo2Pt5", "space_group": "Pbam", "property": "a calculation that gave no result", "of": {"calculation": "magnetocrystalline anisotropy", "settings": {"functional": "r2SCAN", "self-consistent": false}}, "method": {"name": "magnetocrystalline anisotropy, for the crystal as relaxed in r²SCAN", "program": "dft"}, "notes": ["The remaining notes are on the crystal's structure and ground state.", "r²SCAN puts the magnetic metals Cr, Fe and Co too low in energy beside many of their compounds, so one that has been made can seem unstable, most of all where that element is among its competing phases.", "r²SCAN can give a metal moments that are too large, or that the real one lacks, and can choose the wrong order."], "caution": "The crystal's structure or ground state is in some doubt; see the notes after the results.", "structure": {"cell": {"a": 5.429, "b": 10.887, "c": 3.818}, "sites": [["Fe", "2a", 0, 0, 0], ["Co", "4h", 0.2486, 0.3752, 0.5], ["Pt", "2c", 0, 0.5, 0], ["Pt", "4g", 0.0142, 0.7571, 0], ["Pt", "4h", 0.2406, 0.1187, 0.5]], "relaxed_in": "r²SCAN", "starting_structure": "a calculated one from the Alexandria database"}, "ground_state": {"method": "r²SCAN", "program": "dft", "energy_above_hull_meV_per_atom": 28, "magnetic_order": "ferromagnetic", "kind_of_order_is_decided_in_this_method": false}, "notes_on_the_results": {"notes": ["The anisotropy is not settled, since the spins' response to spin–orbit coupling comes out unstable. An unstable response may be the method's fault, or the calculated collinear order may be no minimum.", "The remaining notes are on the crystal's structure and ground state.", "The magnetic order is undecided, since the lowest states are too close to rank with confidence."]}, "run_times": {"this_calculation": ["r²SCAN single point with force-theorem magnetic anisotropy, stopped by an error, 3 runs (16 atoms, 216 k-points, spin-polarised): 2.4 to 3.5 min each on 16 vCPUs, summing to 9.1 min."]}}